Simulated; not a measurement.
{"formula": "Ba7Pt5", "space_group": "C2/m", "property": "Bader charges", "method": {"name": "r²SCAN, with Bader's analysis of the density", "program": "our DFT code", "known_error": "In our tests on over 100 crystals, our DFT code's and VASP's mean charges of an element differed by 0.01 e in the median, and by about 0.3 e at most, in perchlorates, where our DFT code's match a calculation with all the electrons."}, "notes": ["Sites are numbered by element in the order of the structure's list, and are given only where an element's atoms differ by 0.05 e or more.", "A Bader charge is not an oxidation state: in a salt it's usually smaller, and in an alloy it also counts how the atoms share the space.", "Our own script averages the atoms' charges, and gives any maximum of the density on a bond between two like atoms of a non-metal or metalloid to those atoms.", "Electrons between the atoms, as in an electride, count as an atom's unless the density has a maximum there.", "The values leave out spin–orbit coupling."], "values": {"mean_charges_e": {"Ba": 1.15, "Pt": -1.62}, "charges_of_unlike_sites_e": {"Ba1": 1.17, "Ba2": 1.16, "Ba3": 1.18, "Ba4": 1.12, "Pt1": -1.61, "Pt2": -1.65, "Pt3": -1.58}, "mean_basin_volumes_Å3": {"Ba": 31.0, "Pt": 41.8}}, "structure": {"cell": {"a": 14.926, "b": 4.433, "c": 13.352, "beta": 105.46}, "sites": [["Ba", "2a", 0, 0, 0], ["Ba", "4i", 0.1551, 0, 0.549], ["Ba", "4i", 0.2383, 0, 0.8568], ["Ba", "4i", 0.4597, 0, 0.7157], ["Pt", "2d", 0, 0.5, 0.5], ["Pt", "4i", 0.1942, 0, 0.313], ["Pt", "4i", 0.3835, 0, 0.0741]], "relaxed_in": "r²SCAN", "starting_structure": "a calculated one from the Alexandria database"}, "ground_state": {"method": "r²SCAN", "program": "our DFT code", "energy_above_hull_meV_per_atom": 35, "magnetic_order": "none"}, "run_times": {"this_property": ["Our DFT code, r²SCAN single point with Bader charges (12 atoms, 225 k-points): 23 s on 16 vCPUs (AMD EPYC)."]}}